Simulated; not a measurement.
{"formula": "Sr2Au6SnSi", "space_group": "Pmmn", "property": "orbital make-up of the electronic states", "method": {"name": "r²SCAN, with Löwdin's projections of the states", "program": "our DFT code", "known_error": "In our tests on 61 crystals, our DFT code and VASP agreed within 0.05 eV on a centre and 1 point on a share nine times in ten, but another choice of orbitals often changes a share by 10 to 60% of itself, and typically moves a centre by 0.1 eV, or by 0.3 for an early metal's d and 0.7 for a metal's p."}, "notes": ["Our DFT code projects the states on free atoms' orbitals, made orthogonal by Löwdin's method, and our own script averages over energy, so counts and shares are approximate.", "A shell's centre is the mean energy of the middle 80% of its filled states, over all its element's atoms, and its marks are the means around their 10% and 90% points. Its count includes its share of the bonds, so a formally empty shell has one too.", "Energies are from the Fermi level, and states are counted down to −12 eV, or −17 for Sn 5s, Sn 5p and Si 3p. A shell may have gaps between its marks, so its centre is a mean and needn't be a level. Weight in a distant band can pull a mark far out, and the centre too.", "Densities of states are of both spins, and are converged to about 5%, except beside narrow peaks and in dips. Those at the Fermi level are averaged over about 0.1 eV, so beside a steep edge they take in its tail.", "The empty d shell of Sr is projected on for the shares, and not for the counts.", "The d shell of Sr is wide enough to take in part of the neighbours' states, so its weight at the Fermi level can be too high.", "These states are calculated without spin–orbit coupling, which would split Au 5d and Sn 5p."], "caution": "Some of these results are doubtful; see the notes after them.", "structure": {"origin_choice": 2, "cell": {"a": 7.017, "b": 9.274, "c": 7.271}, "sites": [["Sr", "4e", 0.25, 0.5207, 0.2276], ["Au", "4e", 0.25, 0.5042, 0.7155], ["Au", "4f", 0.0566, 0.25, 0.5466], ["Au", "4f", 0.5492, 0.25, 0.1184], ["Sn", "2a", 0.25, 0.25, 0.8978], ["Si", "2b", 0.25, 0.75, 0.5837]], "relaxed_in": "r²SCAN", "starting_structure": "a calculated one from the Alexandria database"}, "values": {"filled_shells": {"Au 5d": {"electrons_per_atom": 9.7, "centre_eV": -4.86, "lower_mark_eV": -6.3, "upper_mark_eV": -3.5}, "Sn 5s": {"electrons_per_atom": 1.6, "centre_eV": -8.13, "lower_mark_eV": -9.7, "upper_mark_eV": -2.6}, "Sn 5p": {"electrons_per_atom": 3.3, "centre_eV": -3.41, "lower_mark_eV": -6.5, "upper_mark_eV": -0.9}, "Si 3p": {"electrons_per_atom": 3.4, "centre_eV": -4.14, "lower_mark_eV": -7.3, "upper_mark_eV": -0.9}}, "states_at_the_fermi_level_per_eV_per_atom": 0.36, "mean_states_per_eV_per_atom_in_ranges_from_the_fermi_level": {"−1.5 to 0 eV": 0.29, "−0.3 to 0 eV": 0.33, "0 to 0.3 eV": 0.37, "0 to 1.5 eV": 0.4}, "shares_at_the_fermi_level_percent": {"Sr 4d": 26, "Au 5d": 9, "Si 3p": 8, "Sn 5p": 7, "Sn 5s": 3, "the rest": 46}, "states_at_the_fermi_level_per_eV_per_atom_of_its_element": {"Sr 4d": 0.47, "Au 5d": 0.056, "Sn 5s": 0.093, "Sn 5p": 0.26, "Si 3p": 0.3}}, "ground_state": {"method": "r²SCAN", "program": "our DFT code", "energy_above_hull_meV_per_atom": 44, "magnetic_order": "none"}, "notes_on_the_results": {"notes": ["Within 1.5 eV of the Fermi level the density of states, per eV and atom and averaged over about 0.1 eV, is highest (0.47) at +1.05 eV. Within 1.5 eV of the Fermi level it is lowest (0.11) at −0.65 eV.", "The rest of the states lies in shells that aren't named, such as most elements' outer s, or in no orbital, as between the atoms. At the Fermi level it is so large that the named shells are a poor description. Most metals' empty p shells aren't projected on, so their neighbours' counts and shares take in part of that weight."]}, "run_times": {"this_property": ["Our DFT code, r²SCAN single point with density of states, 2 runs (20 atoms, 100 k-points, 630-point k-mesh for the density of states): 2.9 min each on 16 vCPUs (Intel Xeon).", "Of these, the runs added for the analysis of the shells (methods run: r²SCAN) used 46 vCPU-minutes.", "Of these, the runs added for the analysis of the Fermi level (methods run: r²SCAN) used 47 vCPU-minutes.", "A calculation may also rest on runs that weren't added for it."]}}